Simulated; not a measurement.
{"formula": "Sn5Te6", "space_group": "R-3m", "property": "electron–phonon coupling and superconductivity", "method": {"name": "Harmonic phonons and their coupling to the electrons by linear response in r²SCAN, without spin–orbit coupling, and then the isotropic Eliashberg equations, with an assumed μ* of 0.13, the conventional value (arXiv:cond-mat/9604124), which we take at the phonons' root mean square energy", "program": "dft", "known_error": "In our tests on 39 superconductors it gave 0.3 to 5.5 times the measured transition temperature, and typically 1.3 times, on 20 its λ was typically 1.5 times the value inferred from experiment, and a few metals that hardly superconduct, or don't, got transitions of up to 12 K."}, "notes": ["The mesh of phonons stands for a supercell 18 Å wide. The electrons' smearing of 0.4 eV, with which the phonons were calculated, can hide a weak charge-density wave. For the sums over the Fermi surface, the phonons and their coupling were interpolated onto a much denser mesh.", "Our own script gets the gap at 0 K, which is Δ and not 2Δ, from the isotropic transition by Mitrović's fit, the coherence length from that gap, and the penetration depth from λ and the plasma energy, as means over directions for a crystal without defects."], "caution": "Some of these results are doubtful; see the notes after them.", "values": {"electron_phonon_coupling_lambda": 0.53, "lambda_by_the_element_that_moves": {"Sn": 0.24, "Te": 0.29}, "three_lowest_branches_share_of_lambda_percent": 18, "most_strongly_coupled_share_of_the_zone_that_gives_half_of_lambda_percent": 38, "superconducting_temperature_K": 0.68, "superconducting_temperature_at_other_mu_star_K": {"0.10": 1.1, "0.16": 0.37}, "superconducting_temperature_anisotropic_K": 0.75, "superconducting_temperature_by_mcmillans_formula_K": 0.8, "superconducting_temperature_by_allen_and_dynes_formula_K": 0.82, "superconducting_gap_meV": 0.1, "london_penetration_depth_nm": 96, "coherence_length_nm": 600, "sommerfeld_coefficient_with_phonon_enhancement_mJ_per_K2_per_mol_of_formula_units": 15, "states_of_both_spins_at_fermi_level_per_eV_per_atom": 0.39, "plasma_energy_eV": 2.5, "root_mean_square_fermi_speed_1e6_m_per_s": 0.46, "coupling_weighted_logarithmic_mean_phonon_energy_meV": 7.2, "coupling_weighted_root_mean_square_phonon_energy_meV": 9.0, "lambda_times_mean_square_phonon_energy_meV2": 43, "phonon_energy_below_which_half_of_lambda_lies_meV": 7.5, "highest_phonon_energy_meV": 20}, "structure": {"cell": {"a": 4.34, "c": 64.353}, "sites": [["Sn", "3a", 0, 0, 0], ["Sn", "6c", 0, 0, 0.2744], ["Sn", "6c", 0, 0, 0.4524], ["Te", "6c", 0, 0, 0.0855], ["Te", "6c", 0, 0, 0.1897], ["Te", "6c", 0, 0, 0.3617]], "relaxed_in": "r²SCAN+rVV10", "starting_structure": "a calculated one, made by putting other elements into a structure from the Materials Project or the Crystallography Open Database and relaxing it with the learned potential PET-OMat"}, "ground_state": {"method": "r²SCAN+rVV10", "program": "dft", "energy_above_hull_meV_per_atom": 0, "magnetic_order": "none"}, "notes_on_the_results": {"notes": ["The values aren't for the structure given, but for the one to which it relaxes again in r²SCAN without dispersion forces, where its volume is 2.9% larger.", "The density of states is averaged over much less than 0.1 eV, and a mean over that range differs from it.", "The anisotropic transition temperature is from equations that let the gap vary over the Fermi surface, and follow the density of states away from the Fermi level. At a quarter of that temperature, the middle 90% of the states at the Fermi level have gaps of 0.083 to 0.138 meV, a spread of 50% of their mean. With a transition under 1 K, that spread is unsure, and isn't among the values.", "With an eighth of the points on the mesh for the Fermi surface, λ comes out 24% higher, and the transition 1.0 K higher. That is usually mostly the coarser mesh's own error, and no error bar. The density of states on the mesh for the Fermi surface is 4% above the converged one, so λ is probably about as much too high. The figure that is given for the states at the Fermi level is the converged one, and not the mesh's. The phonons' own mesh wasn't refined. At q = (0, 0, 1.5) and q = (0.5, 0, 0.5) in the reciprocal axes of the cell that is given, where a distortion would double the primitive cell, the phonons are merely interpolated, so an instability there could be missed. Plainly interpolated, some phonons would be imaginary, and only their correction on a finer mesh of k-points makes them real, so λ is rougher than usual."]}, "run_times": {"this_property": ["r²SCAN single point (11 atoms, 49 k-points): 4 s on 4 vCPUs (AMD EPYC 9R45).", "r²SCAN relaxation, 2 runs (11 atoms): 38 s (242 k-points, 5 steps) and 59 s (169 k-points, 7 steps) on 4 vCPUs.", "r²SCAN DFPT electron–phonon coupling with its ground state, Boltzmann resistivity and Eliashberg equations (11 atoms, 128 k-points, 16-point q-mesh, 3,456-point fine k- and q-mesh): 6.7 h on 60 vCPUs (Intel Xeon).", "Together these used 401 vCPU-hours."]}}